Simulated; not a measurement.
{"formula": "CaZrSb2", "space_group": "R3m", "property": "Bader charges", "method": {"name": "r²SCAN+rVV10, with Bader's analysis of the density", "program": "our DFT code", "known_error": "In our tests on over 100 crystals, our DFT code's and VASP's mean charges of an element differed by 0.01 e in the median, and by about 0.3 e at most, in perchlorates, where our DFT code's match a calculation with all the electrons."}, "notes": ["Sites are numbered by element in the order of the structure's list, and are given only where an element's atoms differ by 0.05 e or more.", "A Bader charge is not an oxidation state: in a salt it's usually smaller, and in an alloy it also counts how the atoms share the space.", "Our own script averages the atoms' charges, and gives any maximum of the density on a bond between two like atoms of a non-metal or metalloid to those atoms.", "Electrons between the atoms, as in an electride, count as an atom's unless the density has a maximum there.", "The values leave out spin–orbit coupling."], "values": {"mean_charges_e": {"Ca": 1.39, "Zr": 1.58, "Sb": -1.49}, "charges_of_unlike_sites_e": {"Sb1": -1.52, "Sb2": -1.45}, "mean_basin_volumes_Å3": {"Ca": 15.3, "Zr": 16.3, "Sb": 40.9}}, "structure": {"cell": {"a": 4.191, "c": 22.357}, "sites": [["Ca", "3a", 0, 0, 0], ["Zr", "3a", 0, 0, 0.1703], ["Sb", "3a", 0, 0, 0.5767], ["Sb", "3a", 0, 0, 0.7607]], "relaxed_in": "r²SCAN+rVV10", "starting_structure": "a calculated one from the Alexandria database"}, "ground_state": {"method": "r²SCAN+rVV10", "program": "our DFT code", "energy_above_hull_meV_per_atom": 63, "magnetic_order": "none"}, "notes_on_the_results": {"notes": ["The remaining notes are on the crystal's structure and ground state.", "The crystal lies 63 meV per atom above another structure of this formula, one from Alexandria in space group R-3m."]}, "run_times": {"this_property": ["Our DFT code, r²SCAN+rVV10 single point with Bader charges (4 atoms, 2,048 k-points): 29 s on 4 vCPUs (Intel Xeon)."]}}